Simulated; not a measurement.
{"formula": "NdGaO3", "space_group": "Pnma", "property": "elastic stiffness", "method": {"name": "r²SCAN, from the stresses under strains of about 1% with the atoms relaxed, at 0 K", "program": "our DFT code", "known_error": "In our tests of r²SCAN on semiconductors and insulators without moments, the bulk modulus was typically 6% from the measured one (167 crystals), and the shear modulus 4%, mostly too high (57)."}, "notes": ["The constants are the independent ones, in Voigt's notation, with x along a and y in the plane of a and b.", "The first three moduli are a polycrystal's, as Hill's means of Reuss's and Voigt's bounds, and they give the sound speeds and the Debye temperature. The hydrostatic bulk modulus is a single crystal's, in the limit of zero pressure. The minimum conductivity is Cahill's estimate of what vibrations alone would carry in the same solid fully disordered, at high temperature, and isn't the crystal's.", "An elastically stable crystal can still have unstable vibrations.", "With 4f held in the core, any softening from those electrons' order or their response to a strain is left out. In our tests on 19 such crystals of trivalent lanthanides, eight of them elements, the bulk modulus was typically 4% from the measured one.", "The remaining notes are on the crystal's structure and ground state.", "Nd is calculated as trivalent, with its 4f electrons held in the core, so their moment and levels are left out. Its PAW file is pslibrary's, regenerated with an added f projector that was set by agreement with VASP.", "The gap in r²SCAN is usually too narrow, but the 4f levels that are left out, above all Pr's and Tb's, can really lie inside a wide gap, and make the real one narrower still."], "caution": "The crystal's structure or ground state is in some doubt; see the notes after the results.", "structure": {"cell": {"a": 5.516, "b": 7.721, "c": 5.433}, "sites": [["Nd", "4c", 0.0445, 0.25, 0.4893], ["Ga", "4a", 0, 0, 0], ["O", "4c", 0.4823, 0.25, 0.5802], ["O", "8d", 0.2117, 0.543, 0.7126]], "relaxed_in": "r²SCAN", "starting_structure": "a measured one from the Crystallography Open Database"}, "values": {"bulk_modulus_GPa": 187, "shear_modulus_GPa": 89.8, "young_modulus_GPa": 232, "poisson_ratio": 0.29, "elastically_stable": true, "elastic_constants_GPa": {"C11": 251, "C12": 127, "C13": 134, "C22": 297, "C23": 150, "C33": 327, "C44": 106, "C55": 78.8, "C66": 118}, "density_g_per_cm3": 7.52, "hydrostatic_bulk_modulus_GPa": 185, "bulk_modulus_bounds_GPa": [185, 189], "shear_modulus_bounds_GPa": [88.1, 91.6], "universal_anisotropy_index": 0.22, "bulk_over_shear_modulus": 2.08, "young_moduli_along_x_y_z_GPa": [177, 207, 226], "linear_compressibilities_along_x_y_z_per_TPa": [2.45, 1.67, 1.28], "longitudinal_sound_speed_km_per_s": 6.38, "transverse_sound_speed_km_per_s": 3.46, "mean_sound_speed_km_per_s": 3.86, "debye_temperature_K": 508, "minimum_lattice_thermal_conductivity_W_per_m_K": 1.4}, "measured": ["The measured bulk modulus is 177 GPa, from the unit cell's compression (quoted by Ardit, Journal of Physics and Chemistry of Solids, 2015).", "A bulk modulus that is fitted to volumes under pressure depends on how fast the fit lets it rise with pressure, and can be off by several per cent. At room temperature it also tends to lie below its value at 0 K.", "Measured: Debye temperature 514.2 K (77 K, from elastic constants, ultrasonic elastic constants).", "Measured: bulk modulus 177 GPa (GdFeO3-type perovskite, isothermal, from high-pressure compression).", "Measured: density 7.57 g/cm³ (orthorhombic, single crystal).", "Measured: density 7.561 g/cm³ (perovskite, from unit-cell volume).", "Measured: shear modulus 92.4 GPa (77 K, ultrasonic elastic constants)."], "ground_state": {"method": "r²SCAN", "program": "our DFT code", "energy_above_hull_meV_per_atom": 0, "magnetic_order_without_4f_moments": "none"}, "notes_on_the_results": {"notes": ["The remaining notes are on the crystal's structure and ground state.", "Learned potentials relaxed some other structures of this formula and put them higher, and DFT didn't calculate them, so one may still be lower."]}, "run_times": {"this_property": ["Our DFT code, r²SCAN relaxation in a fixed cell for the elastic constants, 4 runs (20 atoms, 90 k-points, 4 steps): 10 to 19 s each on 16 vCPUs (AMD EPYC), summing to 61 s.", "Our DFT code, r²SCAN relaxation in a fixed cell for the elastic constants, 3 runs (20 atoms, 90 k-points): from 19 s (3 steps) to 51 s (5 steps) on 4 vCPUs, summing to 1.7 min.", "Together these used 23 vCPU-minutes."]}}